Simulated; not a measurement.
{"formula": "NaLiPaCl6", "space_group": "P-31c", "property": "refractive index and optical absorption", "method": {"name": "r²SCAN+rVV10 by independent particles, moved to HSE06's gap, without excitons, local fields, phonons or spin–orbit coupling", "program": "dft", "known_error": "We have no test on magnets, and in our tests on 54 other crystals with direct gaps over 1.2 eV, it missed the refractive index measured below the gap by 3% on average."}, "notes": ["Spin–orbit coupling, which is left out, splits a partly filled f shell, and may change the gap and this spectrum markedly.", "The onsets share the error of HSE06's gap. We have no test on such magnets, and in our tests on four magnetic dioxides of actinides HSE06 missed the measured gap by 0.3 eV on average.", "The remaining notes are on the crystal's structure and ground state.", "Few compounds of Pa have been made, so a missing competing phase is likelier than usual.", "A partly filled 5f shell has several states in r²SCAN, and a calculation can end in one that is up to 0.1 eV per atom above the lowest, with another gap and another ranking of the magnetic orders.", "r²SCAN puts the filled 5f levels of protactinium too high and the empty ones too low, so the real gap may be much wider than r²SCAN's, as it was by 1.5 to 2 eV in our tests of three dioxides.", "With spin–orbit coupling a gap in r²SCAN+rVV10 is usually too narrow, so it needn't be nearer the real one than the gap without.", "r²SCAN+rVV10 can choose the wrong magnetic order, or give one to a crystal that really has none."], "caution": "Some of these results are doubtful; see the notes after them.", "values": {"refractive_index_at_long_wavelengths": 1.7, "electronic_permittivity": 2.87, "refractive_index_at_589_nm": 1.72, "refractive_index_at_589_nm_by_polarisation": {"across c": 1.72, "along c": 1.7}, "birefringence_at_long_wavelengths": 0.021, "birefringence_at_589_nm": 0.023, "abbe_number": 46, "onset_of_direct_absorption_at_1_per_μm_eV": 3.47, "onset_above_band_gap_eV": 0.04, "onset_of_direct_absorption_at_10_per_μm_eV": 6.67, "direct_absorption_at_589_nm_per_μm": 0, "efficiency_of_an_ideal_solar_cell_0.5_μm_thick_by_direct_absorption_percent": 0.3}, "structure": {"cell": {"a": 6.614, "c": 12.173}, "sites": [["Na", "2b", 0, 0, 0], ["Li", "2c", "1/3", "2/3", 0.25], ["Pa", "2d", "2/3", "1/3", 0.25], ["Cl", "12i", 0.0098, 0.3543, 0.1289]], "relaxed_in": "r²SCAN+rVV10", "starting_structure": "a calculated one from the Alexandria database"}, "ground_state": {"method": "r²SCAN+rVV10", "program": "dft", "energy_above_hull_meV_per_atom": 0, "magnetic_order": "ferromagnetic", "kind_of_order_is_decided_in_this_method": false}, "notes_on_the_results": {"notes": ["Every transition is moved up by 2.10 eV, which makes the least direct gap 3.43 eV, as in HSE06. That is also its band gap.", "The transition across r²SCAN+rVV10's least direct gap, at M, is forbidden or nearly so: its Kane energy 2|p|²/m is under 0.01 eV. No transition at that point up to 3.0 eV higher has a mean Kane energy of 1 eV.", "Some polarisation reaches 1 per μm at 3.45 eV, but from 3.83 to 4.75 eV none does, and only at 4.77 eV do they all. By axis, it is first reached at 3.45 eV across c and 4.77 eV along c. In between, the strongest absorption falls back to 0.00 per μm, at 3.99 eV.", "Up to 10 eV, the mean ε₂, smoothed by 0.1 eV, has peaks of 0.44 at 5.0 eV, 1.9 at 7.1 eV and 4.3 at 8.7 eV.", "The shift exceeds the gap that it corrects, so the strength of the absorption near the edge is uncertain. Where that absorption is strong, the index is uncertain too, even at long wavelengths. In a magnet one shift for all transitions is crude, and those within an ion's own shell, which colour many such crystals, are missing. With Pa, spin–orbit coupling could lower the edge by anything from almost nothing to about 1.2 eV, and no value from this spectrum is corrected for that. If p, d or f levels of Pa form a band edge, spin–orbit coupling mixes them, which can brighten a weak or forbidden transition, though not one that parity forbids, and can shrink the spread between polarisations. r²SCAN+rVV10 misplaces the f levels of Pa, so the transitions from or to them are unreliable.", "A weaker band lies below the main absorption, and the onset at 1 per μm may be either's.", "The remaining notes are on the crystal's structure and ground state.", "The ground state's moments on protactinium are the spins alone, without the orbital moments that spin–orbit coupling brings. The real moments on protactinium, and their order, may be quite different, or they may vanish.", "The magnetic order is undecided, since the lowest states are too close to rank with confidence."]}, "run_times": {"this_property": ["HSE06 single point with band energies (18 atoms, 32 k-points, bands at 1 k-point, spin-polarised): 2.5 min on 16 vCPUs (AMD EPYC).", "HSE06 single point with band energies (18 atoms, 32 k-points, bands at 1 k-point, spin-polarised): 1.8 min on 32 vCPUs (AMD EPYC).", "PBEsol+U single point, 2 runs (18 atoms, 12 k-points, spin-polarised): 11 to 13 s each on 4 vCPUs (AMD EPYC).", "PBEsol+U search for the lowest filling of the orbitals (18 atoms, 12 k-points, spin-polarised, light settings): 35 s on 4 vCPUs (AMD EPYC).", "r²SCAN+rVV10 single point with independent-particle optics, 2 runs (18 atoms, 108 k-points, spin-polarised): 43 s (1 k-point for the optics, 52 empty bands) and 6.2 min (108 empty bands, k·p interpolation between the k-points) on 16 vCPUs (AMD EPYC).", "Together these used 3.5 vCPU-hours."]}}